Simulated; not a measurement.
{"formula": "Sc2Se3", "space_group": "R-3m", "property": "spin–orbit splittings at the band edges", "method": {"name": "r²SCAN with spin–orbit coupling", "program": "dft", "known_error": "In our tests on 11 semiconductors with no atom heavier than tellurium, r²SCAN's split-off energies were typically 5% under the measured ones (in Carrier and Wei, arXiv:cond-mat/0403409), while its gaps are usually too narrow, and its spin splittings have had only one test against measurement (Sakano et al., arXiv:1205.3005)."}, "notes": ["The bands, and so the gap, were made self-consistent with spin–orbit coupling, with no atom moved.", "The crystal has an inversion, which with time reversal keeps every level twofold, so no band's spins are split.", "Coordinates of k are in the reciprocal axes of the conventional cell.", "The remaining notes are on the crystal's structure and ground state.", "The gap in r²SCAN+rVV10 is typically 20 to 30% too narrow, by our tests."], "caution": "The crystal's structure or ground state is in some doubt; see the notes after the results.", "values": {"r²SCAN_gap_without_the_coupling_eV": 1.51, "r²SCAN_gap_with_the_coupling_eV": 1.45, "valence_top_at": "Γ", "conduction_bottom_at": "zone-boundary point k = (0.5, 0, 0.5)", "valence_spin_splitting_meV": 0, "valence_spin_splitting_coefficient_α_eV_Å": 0, "conduction_spin_splitting_meV": 0, "conduction_spin_splitting_coefficient_α_eV_Å": 0}, "measured": ["Measured on Sc2Se3 (Fddd): band gap 2.13 eV."], "structure": {"cell": {"a": 3.856, "c": 28.11}, "sites": [["Sc", "6c", 0, 0, 0.3964], ["Se", "3a", 0, 0, 0], ["Se", "6c", 0, 0, 0.2226]], "relaxed_in": "r²SCAN+rVV10", "starting_structure": "a calculated one from the Alexandria database"}, "ground_state": {"method": "r²SCAN+rVV10", "program": "dft", "energy_above_hull_meV_per_atom": 68, "magnetic_order": "none"}, "notes_on_the_results": {"notes": ["Without the coupling, neither edge is a threefold level that lies clear of the other bands, so no split-off energy is given.", "The remaining notes are on the crystal's structure and ground state.", "The crystal lies 68 meV per atom above another structure of this formula, one from the Materials Project in space group Fddd."]}, "run_times": {"this_property": ["r²SCAN single point, 2 runs (5 atoms): 5 s (100 k-points) and 6 s (432 k-points) on 4 vCPUs (AMD EPYC).", "r²SCAN single point with band energies, 4 runs (5 atoms, 100 k-points): from 4 s (bands at 18 k-points) to 5 s (bands at 19 k-points) on 4 vCPUs (AMD EPYC), summing to 19 s.", "r²SCAN+SOC single point with band energies (5 atoms, 100 k-points, with a search for the band edges over many further k-points): 8 s on 16 vCPUs (AMD EPYC).", "Together these used 4.1 vCPU-minutes."]}}